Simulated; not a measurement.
{"film": "amorphous SiBCN with 8% H", "guest": "Au", "method": "Plane-wave PAW DFT in our DFT code, at Γ, in fixed periodic cells with one added atom of the guest. Many starts were proposed by a learned potential, and r²SCAN found every structure here, with a cutoff of 330 eV, coarse grids and a held total spin. Energies are single points at those structures, with a free spin and the program's search for lower electronic states, in r²SCAN, r²SCAN+rVV10 and PBEsol at 570 eV, and in HSE06 and DD-PBE0 at 510 eV. (The cutoffs are smooth, and the program's warnings quote their upper ends, 10% higher.) Another method may prefer another site, spin or path than r²SCAN's. DD-PBE0 is PBE0 with 1/ε∞ of exact exchange, here 0.27. A full shell with a wide gap was tested for a magnetic state only in r²SCAN. There is no spin–orbit coupling, and no thermal or zero-point term. A cell's highest filled and lowest empty Kohn–Sham levels are given where they lie at the guest, shifted for its images, which can put them outside the gap.", "cells": "The film is modelled by 5 periodic cells, with no surface, which were chosen from 12 for a low energy and a wide gap. Each was built from chosen groups, with no dangling bond, by Wooten, Winer and Weaire's bond switching on our own rough springs, at a chosen 2.3 g/cm³, so its chemistry is assumed, and a deposited film has more defects. The learned potential PET-MAD-S 1.6 then relaxed each, with or without a brief anneal, and kept whichever of 20 or more local disturbances lowered it, and r²SCAN+rVV10 relaxed it to zero stress. This record uses 3 of them. Once relaxed, the first has a threefold Si, a twofold B and two threefold C, and the second a twofold N.", "check_against_measurements": "We found no measured energy of solution or charge level to check these against. Ten ions' bonds in silica, two silicate glasses and As₂Se₃ were a mean of 3.7% from those in X-ray absorption, and mostly too long, which missed our mark of 3%. The measured ions have compensating charges nearby, which these lack, and six are in a glass of another composition.", "known_errors": "Cells scatter by a median 0.14 eV, and in 10 trials another seed's first search moved the stablest energy by a mean of 0.15 eV (each about 6% of a typical one), and at worst by 0.65 eV. In cells four times as large, 9 energies at charge +1 moved by a mean of 0.02 eV (about 1%), 16 at +2 by 0.10 eV (2%), and 10 at higher charges by 0.25 eV (5%), and at worst by 0.53 eV. About a tenth of charged sites have a potential that is centred away from the guest, and can be further off. VASP's r²SCAN, at the same structures, differed from 21 energies of solution by a mean of 0.04 eV (1.5%). A search twice as hard found a site over 0.1 eV lower for 16 of 81 charges, and ended that much higher for 3. Real films have rarer and deeper sites, and other defects, than a few small cells do, and their density may differ.", "film_alone": {"atoms_in_a_cell": {"Si": 28, "B": 24, "N": 54, "C": 8, "H": 10}, "density_g_per_cm3": 2.4, "r²SCAN_permittivity_at_Γ_as_a_median_of_three_cells": {"static": 6.78, "optical": 3.76}, "gap_at_Γ_eV": {"r²SCAN": 2.57, "r²SCAN+rVV10": 2.55, "PBEsol": 2.1, "HSE06": 3.32, "DD-PBE0": 4.23}, "flaws_summed_over_these_cells": {"Si with 3 bonds": 1, "Si with 5 bonds": 1, "B with 2 bonds": 1, "N with 4 bonds": 4, "C with 3 bonds": 2, "N with 2 bonds": 1, "B with 4 bonds": 2}}, "definitions": "An energy of solution is that of moving one atom from its own crystal (fcc Au, relaxed in each semilocal method on a dense mesh), or from the vacuum, to the lowest site found in a cell. Any electrons go to or from the middle of that method's gap. A real contact sets another Fermi level, and each eV higher adds the charge × 1 eV, so a negative energy needn't mean that the metal dissolves. A charge is the whole cell's, and needn't be the guest's oxidation state. Its images are corrected by Kumagai and Oba's scheme. Charges from −1 to +3 were tried. A learned potential relaxed over 100 starts in a cell, in its voids and its bonds, and at each charge r²SCAN relaxed the lowest few and some others. In cell 3 r²SCAN also started from low sites found there for Tl. The guest replaces no atom, so a slow reaction with the film could end lower. A charge has values only if r²SCAN leaves no loose electron, hole or spin in the film in at least half of the cells, though the film's own bonds may take up or give a pair of electrons. A level under 0 or over the gap lies in a band. Two of the film's atoms count as bonded up to 0.33 Å over their covalent radii's sum, unless both are Si, Ge, B or P and they share two or more N, O or C neighbours. A bond is listed as broken or made only if their distance also changes by over 0.5 Å, and a metal's contacts with metals, Si or Ge aren't listed.", "stablest_charge_at_mid-gap": {"r²SCAN": "+1", "PBEsol": "+1", "HSE06": "+1", "DD-PBE0": "+1"}, "its_mean_energy_of_solution_eV": {"from_the_free_atom": {"r²SCAN+rVV10": -3.34}}, "references'_moments_μB": {"the_free_atom": 1.0}, "mean_charge_levels_over_the_valence_edge_eV": {"r²SCAN": {"+3/+2": 0.2, "+2/+1": 0.2, "+1/−1": 1.33}, "r²SCAN+rVV10": {"+3/+2": 0.18, "+2/+1": 0.2, "+1/−1": 1.34}, "PBEsol": {"+3/+1": 0.06, "+1/−1": 1.37}, "HSE06": {"+3/+1": 0.78, "+1/−1": 1.94}, "DD-PBE0": {"+3/+1": 1.25, "+1/−1": 2.42}}, "methods_agree_on": {"the_stablest_charge": true, "the_sign_from_its_crystal": true, "the_sign_from_the_free_atom": true}, "by_charge": {"−1": {"mean_from_its_crystal_eV": {"r²SCAN": 0.64, "r²SCAN+rVV10": 0.62, "PBEsol": 0.99}, "mean_from_the_free_atom_eV": {"r²SCAN": -2.78, "r²SCAN+rVV10": -3.2, "PBEsol": -2.75, "HSE06": -1.91, "DD-PBE0": -1.88}, "r²SCAN_lowest_sites": {"cell 1": {"from_its_crystal_eV": 0.79, "charge_correction_in_that_eV": 0.29, "film's_bonds_changed": {"broken": {"Si–N": 1}, "made": {"B–N": 1}}, "neighbours_Å": "Si 2.27, N 2.44, B 2.55", "guest's_Bader_charge_e": -0.65, "cell's_moment_μB": 0}, "cell 2": {"charge_correction_in_that_eV": 0.22, "film's_bonds_changed": {"broken": {"Si–N": 2, "B–N": 1, "N–H": 1}, "made": {"Si–N": 1, "Si–B": 1, "N–H": 1}}, "neighbours_Å": "N 2.04, N 2.09", "guest's_Bader_charge_e": 0.3, "cell's_moment_μB": 0, "highest_filled_level": {"over_the_film's_valence_edge_eV": 0.73, "share_on_the_guest": 0.17}}, "cell 3": {"from_its_crystal_eV": 1.7, "charge_correction_in_that_eV": 0.25, "film's_bonds_changed": {"broken": {"Si–N": 1}}, "neighbours_Å": "H 2.19, Si 2.30", "guest's_Bader_charge_e": -0.68, "cell's_moment_μB": 0}}}, "+1": {"mean_from_the_free_atom_eV": {"r²SCAN+rVV10": -3.34}, "r²SCAN_lowest_sites": {"cell 1": {"from_its_crystal_eV": 0.13, "charge_correction_in_that_eV": -0.01, "film's_bonds_changed": {"broken": {"Si–N": 3, "Si–C": 2, "B–C": 1}, "made": {"Si–C": 1, "Si–N": 3, "B–N": 1, "C–N": 1}}, "neighbours_Å": "N 2.23, N 2.25, Si 2.26, Si 2.33, C 2.35", "guest's_Bader_charge_e": -0.75, "cell's_moment_μB": 0}, "cell 2": {"charge_correction_in_that_eV": 0.12, "film's_bonds_changed": {"broken": {"Si–C": 1, "B–C": 1, "B–N": 1}, "made": {"B–N": 2, "C–N": 1}}, "neighbours_Å": "Si 2.30, N 2.31", "guest's_Bader_charge_e": -0.65, "cell's_moment_μB": 0}, "cell 3": {"from_its_crystal_eV": 2.11, "charge_correction_in_that_eV": 0.19, "film's_bonds_changed": "none", "neighbours_Å": "N 2.07, N 2.08, H 2.25, B 2.31, B 2.75", "guest's_Bader_charge_e": 0.33, "cell's_moment_μB": 0}}}, "+2": {"mean_from_its_crystal_eV": {"r²SCAN+rVV10": 1.55, "PBEsol": 1.5}, "mean_from_the_free_atom_eV": {"r²SCAN+rVV10": -2.27, "PBEsol": -2.24, "HSE06": -1.47, "DD-PBE0": -1.5}, "r²SCAN_lowest_sites": {"cell 1": {"charge_correction_in_that_eV": 0.45, "film's_bonds_changed": {"broken": {"Si–N": 3, "Si–C": 2, "B–C": 1}, "made": {"Si–C": 1, "Si–N": 3, "B–N": 1, "C–N": 1}}, "guest's_Bader_charge_e": -0.68, "cell's_moment_μB": 1.0, "guest's_Hirshfeld_moment_μB": 0.1}, "cell 2": {"charge_correction_in_that_eV": 0.55, "film's_bonds_changed": {"broken": {"Si–C": 1, "B–C": 1, "B–N": 1}, "made": {"B–N": 2, "C–N": 1}}, "neighbours_Å": "Si 2.29, N 2.29", "guest's_Bader_charge_e": -0.64, "cell's_moment_μB": 1.0}, "cell 3": {"from_its_crystal_eV": 3.64, "charge_correction_in_that_eV": 0.8, "film's_bonds_changed": {"broken": {"B–C": 1}}, "neighbours_Å": "N 2.07, N 2.08, B 2.30, B 2.77", "guest's_Bader_charge_e": 0.35, "cell's_moment_μB": 1.0, "guest's_Hirshfeld_moment_μB": 0.01, "lowest_empty_level": {"over_the_film's_valence_edge_eV": -0.03, "share_on_the_guest": 0.02}}}}}, "charges_with_no_value": {"0": "In r²SCAN much of the spin lies in the film, away from the guest, in most or all of the cells."}, "doubts": ["Some of these results are doubtful; see the notes after them."], "notes_on_the_results": {"doubts": ["At charge −1 in cell 2, the guest binds to or undoes a flaw of the cell's own (N with 4 bonds), which may hold some of the charge, and may be rarer in a real film.", "At charge +1 in cell 1, the guest binds to or undoes a flaw of the cell's own (C with 3 bonds, Si with 3 bonds, Si with 5 bonds), which may hold some of the charge, and may be rarer in a real film.", "At charge +1 in cell 2, the guest binds to or undoes a flaw of the cell's own (N with 2 bonds), which may hold some of the charge, and may be rarer in a real film.", "At charge +1 in cell 2, the film ends 0.79 eV lower in r²SCAN once the guest is taken out again, and that gain isn't counted.", "At charge +2 in cell 1, the guest binds to or undoes a flaw of the cell's own (C with 3 bonds, Si with 3 bonds, Si with 5 bonds), which may hold some of the charge, and may be rarer in a real film.", "At charge +2 in cell 2, in PBEsol, a hole lies in the film, or in a new bond between its anions.", "At charge +2 in cell 2, in r²SCAN, r²SCAN+rVV10, HSE06 and DD-PBE0, much of the spin lies in the film, away from the guest.", "At charge +2 in cell 2, the guest binds to or undoes a flaw of the cell's own (N with 2 bonds), which may hold some of the charge, and may be rarer in a real film.", "At charge +2 in cell 2, the film ends 0.79 eV lower in r²SCAN once the guest is taken out again, and that gain isn't counted.", "At charge +2 in cell 3, the guest binds to or undoes a flaw of the cell's own (B with 4 bonds), which may hold some of the charge, and may be rarer in a real film.", "At charge +3 in cell 1, the guest binds to or undoes a flaw of the cell's own (C with 3 bonds, Si with 3 bonds), which may hold some of the charge, and may be rarer in a real film.", "At charge +3 in cell 2, the guest binds to or undoes a flaw of the cell's own (N with 2 bonds), which may hold some of the charge, and may be rarer in a real film.", "At charge +3 in cell 3, the guest binds to or undoes a flaw of the cell's own (B with 4 bonds), which may hold some of the charge, and may be rarer in a real film."]}, "run_times": ["the guest's starting places, by geometry alone, 3 runs: 10 to 12 s each on 4 vCPUs (AMD EPYC 9755).", "relaxations with a learned potential, and not DFT, 30 runs (125 atoms): 5 to 30 s each on one shared H100.", "relaxations at each charge, in r²SCAN at the searches' cutoff, in our DFT code, 3 runs (125 atoms): 109 to 140 s each on one H100.", "relaxations at each charge, in r²SCAN at the searches' cutoff, in our DFT code, 6 runs (125 atoms): 66 to 689 s each on 4 vCPUs (AMD EPYC 9755).", "single points in r²SCAN, then r²SCAN+rVV10, then PBEsol, with the search for lower states, in our DFT code, 15 runs (124 to 125 atoms): 41 to 289 s each on 8 vCPUs (AMD EPYC, AMD EPYC 9755).", "single points in HSE06, then DD-PBE0, with the search for lower states, in our DFT code, 3 runs (124 atoms): 13 to 15 s each on one H200.", "relaxations of the film with the guest taken out, in r²SCAN at the searches' cutoff, in our DFT code, 3 runs (124 atoms): 381 to 580 s each on 4 vCPUs (AMD EPYC 9755).", "single points in r²SCAN, with the search for lower states, in our DFT code, 3 runs (124 atoms): 47 to 266 s each on 8 vCPUs (AMD EPYC 9755).", "single points in HSE06, then DD-PBE0, with the search for lower states, in our DFT code, 12 runs (125 atoms): 15 to 32 s each on one H100.", "the free atom in r²SCAN, in our DFT code (1 atoms): 26 s on 8 vCPUs (AMD EPYC).", "the free atom in r²SCAN+rVV10, in our DFT code (1 atoms): 33 s on 8 vCPUs (AMD EPYC).", "the free atom in PBEsol, in our DFT code (1 atoms): 16 s on 8 vCPUs (AMD EPYC).", "the free atom in HSE06, in our DFT code (1 atoms): 22 s on 8 vCPUs (AMD EPYC).", "the free atom in DD-PBE0, in our DFT code (1 atoms): 37 s on 8 vCPUs (AMD EPYC 9755).", "the guest's own crystal, relaxed in r²SCAN, in our DFT code (1 atoms): 10 s on 8 vCPUs (AMD EPYC).", "the guest's own crystal, relaxed in r²SCAN+rVV10, in our DFT code (1 atoms): 11 s on 8 vCPUs (AMD EPYC).", "the guest's own crystal, relaxed in PBEsol, in our DFT code (1 atoms): 8 s on 8 vCPUs (AMD EPYC)."]}